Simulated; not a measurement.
{"formula": "NiTi4(PO4)6", "space_group": "R-3", "property": "refractive index and optical absorption", "method": {"name": "r²SCAN+U by independent particles, moved to HSE06's gap, without excitons, local fields, phonons or spin–orbit coupling", "program": "dft", "known_error": "We have no test on magnets, and in our tests on 54 other crystals with direct gaps over 1.2 eV, it missed the refractive index measured below the gap by 3% on average."}, "notes": ["In a magnet one shift for all transitions is crude, and those within an ion's own shell, which colour many such crystals, are missing.", "The onsets share the error of HSE06's gap. In our tests on 44 magnetic insulators of 3d metals, HSE06 missed the measured gap, mostly an edge of absorption, by 0.7 eV on average, and was usually too wide.", "The remaining notes are on the crystal's structure and ground state.", "In our tests on oxides of divalent Mn or Ni, the gap in r²SCAN with a U was mostly too narrow, by up to 1.8 eV.", "r²SCAN+U can choose the wrong magnetic order, or give one to a crystal that really has none."], "caution": "The crystal's structure or ground state is in some doubt; see the notes after the results.", "values": {"refractive_index_at_long_wavelengths": 1.83, "electronic_permittivity": 3.36, "refractive_index_at_589_nm": 1.88, "refractive_index_at_589_nm_by_polarisation": {"across c": 1.89, "along c": 1.87}, "birefringence_at_long_wavelengths": 0.01, "birefringence_at_589_nm": 0.014, "abbe_number": 24, "onset_of_direct_absorption_at_1_per_μm_eV": 4.55, "onset_above_band_gap_eV": 0.21, "onset_of_direct_absorption_at_10_per_μm_eV": 4.72, "direct_absorption_at_589_nm_per_μm": 0, "efficiency_of_an_ideal_solar_cell_0.5_μm_thick_by_direct_absorption_percent": 0.0}, "structure": {"cell": {"a": 8.578, "c": 20.483}, "sites": [["Ni", "3a", 0, 0, 0], ["Ti", "6c", 0, 0, 0.1456], ["Ti", "6c", 0, 0, 0.3692], ["P", "18f", 0.0084, 0.2927, 0.7458], ["O", "18f", 0.0072, 0.1901, 0.6859], ["O", "18f", 0.0136, 0.1931, 0.8079], ["O", "18f", 0.0298, 0.8454, 0.9246], ["O", "18f", 0.0189, 0.1958, 0.4196]], "relaxed_in": "r²SCAN+U (U = 2.4 eV on Ni and 1.4 eV on Ti)", "starting_structure": "a calculated one from the Open Quantum Materials Database"}, "ground_state": {"method": "r²SCAN+U", "program": "dft", "energy_above_hull_meV_per_atom": 2, "magnetic_order": "ferromagnetic", "kind_of_order_is_decided_in_this_method": false}, "notes_on_the_results": {"notes": ["Every transition is moved up by 1.18 eV, which makes the least direct gap 4.34 eV, as in HSE06. That is also its band gap.", "The transition across r²SCAN+U's least direct gap, at Γ, is forbidden or nearly so: its Kane energy 2|p|²/m is under 0.01 eV. The first transition at that point whose mean Kane energy is 1 eV or more lies 0.43 eV higher.", "Some polarisation reaches 1 per μm at 4.53 eV, and at 4.64 eV all of them do, a spread of 0.11 eV. By axis, it is first reached at 4.53 eV across c and 4.64 eV along c.", "Up to 11 eV, the mean ε₂, smoothed, has peaks of 5.0 at 5.5 eV, 2.0 at 8.2 eV, 2.0 at 8.9 eV and 1.8 at 10.1 eV.", "The remaining notes are on the crystal's structure and ground state.", "The magnetic order is undecided, since the lowest states are too close to rank with confidence. The spins lie 8.4 Å or more apart and hardly couple, so they would be paramagnetic at all but the lowest temperatures."]}, "run_times": {"this_property": ["HSE06 single point with band energies (35 atoms, 16 k-points, bands at 2 k-points, spin-polarised): 75 s on 16 vCPUs (AMD EPYC).", "r²SCAN+U single point with independent-particle optics, 2 runs (35 atoms, 98 k-points, spin-polarised): 64 s (1 k-point for the optics, 78 empty bands) and 16 min (122 empty bands) on 16 vCPUs (AMD EPYC).", "Together these used 4.9 vCPU-hours."]}}